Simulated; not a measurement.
{"formula": "ZrPd9Bi2", "space_group": "P4/mmm", "property": "orbital make-up of the electronic states", "method": {"name": "r²SCAN, with Löwdin's projections of the states", "program": "our DFT code", "known_error": "In our tests on 61 crystals, our DFT code and VASP agreed within 0.05 eV on a centre and 1 point on a share nine times in ten, but another choice of orbitals often changes a share by 10 to 60% of itself, and typically moves a centre by 0.1 eV, or by 0.3 for an early metal's d and 0.7 for a metal's p."}, "notes": ["Our DFT code projects the states on free atoms' orbitals, made orthogonal by Löwdin's method, and our own script averages over energy, so counts and shares are approximate.", "A shell's centre is the mean energy of the middle 80% of its filled states, over all its element's atoms, and its marks are the means around their 10% and 90% points. Its count includes its share of the bonds, so a formally empty shell has one too.", "Energies are from the Fermi level, and states are counted down to −12 eV, or −17 for Zr 4d, Bi 6s and Bi 6p. A shell may have gaps between its marks, so its centre is a mean and needn't be a level. Weight in a distant band can pull a mark far out, and the centre too.", "Densities of states are of both spins, and are converged to about 5%, except beside narrow peaks and in dips. Those at the Fermi level are averaged over about 0.1 eV, so beside a steep edge they take in its tail.", "The rest of the states lies in shells that aren't named, such as most elements' outer s, or in no orbital, as between the atoms. Most metals' empty p shells aren't projected on, so their neighbours' counts and shares take in part of that weight.", "These states are calculated without spin–orbit coupling, which would split Bi 6p."], "values": {"filled_shells": {"Zr 4d": {"electrons_per_atom": 2.7, "centre_eV": -3.44, "lower_mark_eV": -5.3, "upper_mark_eV": -1.1}, "Pd 4d": {"electrons_per_atom": 9.3, "centre_eV": -3.1, "lower_mark_eV": -4.9, "upper_mark_eV": -1.4}, "Bi 6s": {"electrons_per_atom": 1.7, "centre_eV": -11.52, "lower_mark_eV": -12.7, "upper_mark_eV": -3.1}, "Bi 6p": {"electrons_per_atom": 3.0, "centre_eV": -4.56, "lower_mark_eV": -6.3, "upper_mark_eV": -0.8}}, "states_at_the_fermi_level_per_eV_per_atom": 0.63, "mean_states_per_eV_per_atom_in_ranges_from_the_fermi_level": {"−1.5 to 0 eV": 0.6, "−0.3 to 0 eV": 0.42, "0 to 0.3 eV": 0.63, "0 to 1.5 eV": 0.49}, "shares_at_the_fermi_level_percent": {"Pd 4d": 50, "Bi 6p": 30, "Zr 4d": 7, "Bi 6s": 1, "the rest": 11}, "states_at_the_fermi_level_per_eV_per_atom_of_its_element": {"Zr 4d": 0.55, "Pd 4d": 0.42, "Bi 6s": 0.051, "Bi 6p": 1.14}}, "structure": {"cell": {"a": 4.061, "c": 12.254}, "sites": [["Zr", "1a", 0, 0, 0], ["Pd", "1c", 0.5, 0.5, 0], ["Pd", "2e", 0, 0.5, 0.5], ["Pd", "2h", 0.5, 0.5, 0.3293], ["Pd", "4i", 0, 0.5, 0.1573], ["Bi", "2g", 0, 0, 0.3323]], "relaxed_in": "r²SCAN", "starting_structure": "a calculated one from the Alexandria database"}, "ground_state": {"method": "r²SCAN", "program": "our DFT code", "energy_above_hull_meV_per_atom": 22, "magnetic_order": "none"}, "notes_on_the_results": {"notes": ["Within 1.5 eV of the Fermi level the density of states, per eV and atom and averaged over about 0.1 eV, is highest (1.03) at −1.05 eV. Within 1.5 eV of the Fermi level it is lowest (0.16) at −0.45 eV."]}, "run_times": {"this_property": ["Our DFT code, r²SCAN single point with density of states (12 atoms, 243 k-points, 1,536-point k-mesh for the density of states): 24 s on 16 vCPUs (AMD EPYC)."]}}